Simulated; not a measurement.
{"formula": "Tb3CoGaS7", "space_group": "P6_3", "property": "orbital make-up of the electronic states", "method": {"name": "r²SCAN, with Löwdin's projections of the states", "program": "our DFT code", "known_error": "In our tests on 61 crystals, our DFT code and VASP agreed within 0.05 eV on a centre and 1 point on a share nine times in ten, but another choice of orbitals often changes a share by 10 to 60% of itself, and typically moves a centre by 0.1 eV, or by 0.3 for an early metal's d and 0.7 for a metal's p."}, "notes": ["Our DFT code projects the states on free atoms' orbitals, made orthogonal by Löwdin's method, and our own script averages over energy, so counts and shares are approximate.", "A shell's centre is the mean energy of the middle 80% of its filled states, over all its element's atoms, and its marks are the means around their 10% and 90% points. Its count includes its share of the bonds, so a formally empty shell has one too.", "Energies are from the valence-band top, and states are counted down to −12 eV, or −17 for Tb 5d, Ga 4s, Ga 4p and S 3p. A shell may have gaps between its marks, so its centre is a mean and needn't be a level. Weight in a distant band can pull a mark far out, and the centre too.", "The shares of the highest filled and the lowest empty state are means over any states that are degenerate with them. Those within 0.3 eV can differ, since a flatter band nearby can outweigh that state.", "The rest of the states lies in shells that aren't named, such as most elements' outer s, or in no orbital, as between the atoms. Most metals' empty p shells aren't projected on, so their neighbours' counts and shares take in part of that weight.", "The d shell of Tb is wide enough to take in part of the neighbours' states, so its weight in the filled states can be too high.", "The remaining notes are on the crystal's structure and ground state.", "Tb is calculated as trivalent, with its 4f electrons held in the core, so their moment and levels are left out. Its PAW file is pslibrary's, regenerated with an added f projector that was set by agreement with VASP.", "r²SCAN can choose the wrong magnetic order, or give one to a crystal that really has none."], "caution": "The crystal's structure or ground state is in some doubt; see the notes after the results.", "structure": {"cell": {"a": 9.619, "c": 6.15}, "sites": [["Tb", "6c", 0.1561, 0.3769, 0], ["Co", "2a", 0, 0, 0.1747], ["Ga", "2b", "1/3", "2/3", 0.5739], ["S", "2b", "1/3", "2/3", 0.2093], ["S", "6c", 0.0885, 0.5673, 0.7301], ["S", "6c", 0.1021, 0.2351, 0.4094]], "relaxed_in": "r²SCAN", "starting_structure": "a measured one from the Crystallography Open Database"}, "values": {"filled_shells": {"Tb 5d": {"electrons_per_atom": 1.8, "centre_eV": null, "lower_mark_eV": null, "upper_mark_eV": -1.3}, "Co 3d": {"electrons_per_atom": 7.4, "centre_eV": -2.48, "lower_mark_eV": -4.5, "upper_mark_eV": -0.4}, "Ga 4s": {"electrons_per_atom": 0.9, "centre_eV": -8.03, "lower_mark_eV": -13.3, "upper_mark_eV": -4.3}, "Ga 4p": {"electrons_per_atom": 1.7, "centre_eV": null, "lower_mark_eV": null, "upper_mark_eV": -1.9}, "S 3p": {"electrons_per_atom": 4.7, "centre_eV": -2.61, "lower_mark_eV": -4.7, "upper_mark_eV": -0.9}}, "shares_within_0.3_eV_of_the_valence_band_top_percent": {"S 3p": 61, "Co 3d": 32, "Tb 5d": 4, "the rest": 3}, "shares_within_0.3_eV_of_the_conduction_band_bottom_percent": {"Co 3d": 80, "S 3p": 12, "Tb 5d": 4, "the rest": 3}, "shares_of_the_highest_filled_state_percent": {"S 3p": 67, "Co 3d": 24, "Tb 5d": 6, "the rest": 3}, "shares_of_the_lowest_empty_state_percent": {"Co 3d": 81, "S 3p": 11, "Tb 5d": 4, "the rest": 4}}, "ground_state": {"method": "r²SCAN", "program": "our DFT code", "energy_above_hull_meV_per_atom": 24, "magnetic_order_without_4f_moments": "antiferromagnetic", "kind_of_order_is_decided_in_this_method": false}, "notes_on_the_results": {"notes": ["Part of Tb 5d lies far down, among the s bands, which pull its lower mark down to −12.3 eV, and can pull its centre too, which comes out at −3.94 eV, so neither is given as a value.", "Part of Ga 4p lies far down, among the s bands, which pull its lower mark down to −12.5 eV, and can pull its centre too, which comes out at −6.59 eV, so neither is given as a value.", "The remaining notes are on the crystal's structure and ground state.", "In its magnetic order, a distortion shifts atoms by up to 0.02 Å, which is averaged out in the structure that is given.", "Without a U, the gap in r²SCAN of a compound with moments on an open d shell can be several times too narrow."]}, "run_times": {"this_property": ["Our DFT code, r²SCAN single point with density of states (48 atoms, 45 k-points, 216-point k-mesh for the density of states, spin-polarised): 23 min on 16 vCPUs (AMD EPYC).", "Our DFT code, r²SCAN single point with density of states (48 atoms, 105 k-points, 216-point k-mesh for the density of states, spin-polarised): 22 min on 32 vCPUs (AMD EPYC).", "Our DFT code, r²SCAN single point with density of states, with its SCF unconverged (48 atoms, 105 k-points, 216-point k-mesh for the density of states, spin-polarised): 37 min on 16 vCPUs (AMD EPYC).", "Together these used 28 vCPU-hours."]}}